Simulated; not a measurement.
{"material": "NiAl on N-terminated diamond(111)", "family": "contacts to diamond", "design": {"semiconductor": "diamond", "face": "(111)", "contact": "NiAl", "termination": "N"}, "name": "NiAl on N-terminated diamond(111)", "semiconductor": "diamond", "semiconductor_face": "(111)", "contact": "NiAl", "contact_structure": "CsCl type", "contact_space_group": "Pm-3m", "spin": "none, so any magnetic order is left out", "terminating_element": "N", "segregated_element": null, "method": "Periodic cells of alternating semiconductor and contact, each with two interfaces and its own orientation of the contact, which takes the strain. The learned potential PET-MAD chose each cell's endings and arrangement. Our DFT code then relaxed all but the semiconductor's middle in r²SCAN (PAW, 480 eV). A barrier joins r²SCAN's Fermi level to the bulk's HSE06 band edges through the electrostatic potential in that middle, with spin–orbit coupling in the valence edge. It and the interface energy are means of the cell's two interfaces. The interface energy is against the bulk semiconductor and the strained contact, whose strain energy is the learned potential's, at the chemical potentials given, which are in the middle of any range that is left free, and against the pure element for any added atoms. That with no reservoir has each cell at the potentials that favour it least, of those that the two crystals allow. A relaxation has settled once its forces are under 0.12 eV/Å and the next step promises under 0.03 eV, or once they are under 0.35 eV/Å and two steps have gained under 0.03 eV.", "check_against_measurements": {"summary": "This method failed its comparison with measurements on such contacts. Against published hole barriers of 38 contacts on bare or terminated diamond, it was 0.62 eV off (root mean square), and 0.31 eV too high on average. The difference between two contacts or terminations was 0.66 eV off, which ties with the 0.67 eV of predicting none. Compounds and interface energies are unchecked. That comparison came before terminated faces were made to keep their order, and a rerun of most of those cases was no better. The calculated gap is 5.30 eV, against a measured 5.47 (as quoted by Baumann and Nemanich, Journal of Applied Physics 83, 2072, 1998). So these values are this method's, and aren't known to be a real contact's.", "properties": {}}, "notes": ["every interface is clean and at 0 K; the search lets the outer 3 to 4 Å of each crystal mix, which for a reactive metal can take up most or all of the contact, as that may be only 11 Å thick", "the search is short and can miss the lowest arrangement, and the barriers have no image lowering or band bending", "the k-mesh is shifted to leave out the zone's centre, so states at a band's very edge aren't sampled; a negative barrier means that the Fermi level lies in the band, and its size is rough", "VASP supplied the band edges' small steps from the k-mesh to the true extrema, and the spin–orbit shift", "each face has one terminating atom for each of its outer atoms, and the search favoured arrangements that keep that layer on it under the contact"], "caution": "Some of these results are doubtful; see the notes after them.", "electron_barrier_eV": 0.91, "hole_barrier_eV": 4.39, "hse06_band_gap_eV": 5.3, "interface_energy_J_per_m2": 4.81, "interface_energy_with_no_reservoir_J_per_m2": 5.24, "values_are": "means over the cells", "cells_without_a_result": 0, "barrier_standard_error_eV": 0.12, "barrier_standard_error_is": "from the 0.17 eV by which such a contact's cells usually scatter", "chemical_potentials_against_the_elements_eV": {"C": 0.0, "Ni": -0.68, "Al": -0.68}, "cells": [{"contact_face": "(111)", "contact_strains_percent": [-5.0, -5.0], "area_angstrom2": 38.4, "formula": "C112Al24N14Ni21", "electron_barrier_eV": 0.89, "hole_barrier_eV": 4.4, "interface_energy_J_per_m2": 4.82, "k_mesh": [6, 6, 1], "largest_force_eV_per_angstrom": 0.198, "relaxation_settled": false, "thickest_mixed_layer_angstrom": 0.0, "contact_atoms": 45, "contact_atoms_over_3.6_angstrom_from_the_semiconductors": 45, "structure_from_the_learned_potential": {"lattice_angstrom": [[-1.259, 6.541, 0.0], [-5.035, -4.361, 0.0], [0.413, -2.193, 33.764]], "species": ["Ni", "Ni", "Ni", "Al", "Al", "Al", "Ni", "Ni", "Ni", "Al", "Al", "Al", "N", "N", "N", "N", "N", "N", "N", "C", "C", "C", "C", "C", "C", "C", "C", "C", "C", "C", "C", "C", "C", "C", "C", "C", "C", "C", "C", "C", "C", "C", "C", "C", "C", "C", "C", "C", "C", "C", "C", "C", "C", "C", "C", "C", "C", "C", "C", "C", "C", "C", "C", "C", "C", "C", "C", "C", "C", "C", "C", "C", "C", "C", "C", "C", "C", "C", "C", "C", "C", "C", "C", "C", "C", "C", "C", "C", "C", "C", "C", "C", "C", "C", "C", "C", "C", "C", "C", "C", "C", "C", "C", "C", "C", "C", "C", "C", "C", "C", "C", "C", "C", "C", "C", "C", "C", "C", "C", "C", "C", "C", "C", "C", "C", "C", "C", "C", "C", "C", "C", "N", "N", "N", "N", "N", "N", "N", "Al", "Al", "Al", "Ni", "Ni", "Ni", "Al", "Al", "Al", "Ni", "Ni", "Ni", "Al", "Al", "Al", "Ni", "Ni", "Ni", "Al", "Al", "Al", "Ni", "Ni", "Ni", "Al", "Al", "Al", "Ni", "Ni", "Ni", "Al", "Al", "Al"], "cartesian_positions_angstrom": [[-4.197, -2.894, -13.495], [-2.921, 0.728, -13.494], [-1.681, 4.352, -13.494], [-5.031, 1.456, -12.588], [-2.513, -1.451, -12.508], [-1.254, 2.184, -12.493], [-4.616, -0.741, -11.902], [-3.334, 2.914, -11.902], [-0.847, 0.017, -11.902], [-4.136, -3.016, -10.869], [-1.608, 4.464, -10.871], [-3.054, 0.737, -10.87], [-3.74, 0.732, -8.499], [-5.042, 2.925, -8.505], [-1.263, 5.058, -8.509], [-2.515, -1.447, -8.472], [-1.257, 0.736, -8.44], [-5.024, -1.468, -8.44], [-2.5, 2.91, -8.437], [-5.031, 1.449, -7.996], [-3.77, -0.736, -7.943], [-1.266, -0.722, -7.946], [-3.76, 3.648, -7.947], [-2.498, 1.464, -7.922], [-5.04, -2.904, -7.923], [-1.246, 3.612, -7.926], [-5.032, 1.454, -6.441], [-3.775, -0.719, -6.42], [-3.776, 3.631, -6.425], [-1.25, -0.729, -6.421], [-2.518, 1.452, -6.409], [-1.247, 3.63, -6.411], [-5.025, -2.916, -6.41], [-3.779, 2.182, -5.914], [-5.03, 0.004, -5.912], [-3.768, -2.181, -5.902], [-2.514, -0.006, -5.902], [-1.254, 6.534, -5.908], [-2.514, 4.357, -5.906], [-1.252, 2.174, -5.892], [-6.293, 2.175, -4.364], [-5.034, 0.002, -4.37], [-3.775, 2.177, -4.37], [-2.513, -0.006, -4.364], [-2.519, 4.356, -4.362], [-3.772, -2.183, -4.361], [-1.258, 2.18, -4.36], [-5.031, -1.452, -3.854], [-1.256, 5.085, -3.856], [-3.774, 0.724, -3.855], [-5.036, 2.9, -3.853], [-1.256, 0.725, -3.854], [-2.515, 2.905, -3.85], [-2.515, -1.456, -3.847], [-5.036, -1.454, -2.313], [-1.259, 5.088, -2.313], [-3.777, 0.727, -2.313], [-5.036, 2.907, -2.313], [-1.259, 0.727, -2.313], [-2.518, 2.907, -2.313], [-2.518, -1.454, -2.313], [-3.777, -0.727, -1.799], [-5.036, 1.454, -1.799], [-2.518, 1.454, -1.799], [-3.777, 3.634, -1.799], [-5.036, -2.907, -1.799], [-1.259, 3.634, -1.799], [-1.259, -0.727, -1.799], [-3.777, -0.727, -0.257], [-5.036, 1.454, -0.257], [-2.518, 1.454, -0.257], [-3.777, 3.634, -0.257], [-5.036, -2.907, -0.257], [-1.259, 3.634, -0.257], [-1.259, -0.727, -0.257], [-2.518, 0.0, 0.257], [-3.777, 2.18, 0.257], [-1.259, 2.18, 0.257], [-2.518, 4.361, 0.257], [-3.777, -2.18, 0.257], [-5.036, 0.0, 0.257], [-1.259, 6.541, 0.257], [-2.518, 0.0, 1.799], [-3.777, 2.18, 1.799], [-1.259, 2.18, 1.799], [-2.518, 4.361, 1.799], [-3.777, -2.18, 1.799], [-5.036, 0.0, 1.799], [-1.259, 6.541, 1.799], [-1.259, 0.727, 2.313], [-2.518, 2.907, 2.313], [-5.036, -1.454, 2.313], [-1.259, 5.088, 2.313], [-2.518, -1.454, 2.313], [-3.777, 0.727, 2.313], [-5.036, 2.907, 2.313], [-1.261, 0.731, 3.854], [-2.52, 2.906, 3.847], [-5.039, -1.454, 3.851], [-1.26, 5.086, 3.854], [-2.52, -1.447, 3.851], [-3.78, 0.731, 3.851], [-5.039, 2.91, 3.848], [-5.036, 1.46, 4.357], [-3.778, -0.723, 4.362], [-5.037, -2.902, 4.363], [-1.261, -0.727, 4.365], [-3.781, 3.636, 4.354], [-1.264, 3.628, 4.363], [-2.519, 1.454, 4.369], [-5.037, 1.455, 5.894], [-3.784, -0.725, 5.906], [-5.044, -2.907, 5.909], [-1.265, -0.728, 5.905], [-3.783, 3.639, 5.895], [-1.263, 3.634, 5.906], [-2.517, 1.457, 5.908], [-5.043, 0.0, 6.409], [-3.774, 2.183, 6.404], [-5.04, -4.358, 6.408], [-2.52, 0.008, 6.42], [-2.524, 4.354, 6.418], [-3.788, -2.178, 6.422], [-1.262, 2.186, 6.437], [-5.04, 0.022, 7.922], [-6.288, 2.183, 7.921], [-3.79, 2.169, 7.922], [-2.525, 4.379, 7.942], [-2.533, -0.009, 7.948], [-3.761, -2.19, 7.949], [-1.26, 2.184, 7.996], [-3.795, 0.724, 8.438], [-5.034, 2.895, 8.442], [-1.266, 5.103, 8.441], [-2.52, -1.454, 8.47], [-5.025, -1.427, 8.5], [-1.252, 0.711, 8.517], [-2.547, 2.912, 8.499], [-0.897, 0.094, 10.882], [-4.691, -0.834, 10.88], [-3.248, 2.891, 10.88], [-1.679, 4.367, 11.909], [-2.96, 0.714, 11.909], [-4.19, -2.928, 11.909], [-5.041, 1.444, 12.504], [-2.523, -1.463, 12.516], [-1.265, 2.17, 12.595], [-4.614, -0.728, 13.502], [-0.839, -0.02, 13.504], [-3.373, 2.899, 13.504], [-2.94, 0.718, 14.354], [-1.683, 4.348, 14.356], [-4.202, -2.916, 14.355], [-1.263, 2.17, 15.182], [-5.039, 1.443, 15.18], [-2.522, -1.464, 15.177], [-4.618, -0.736, 16.042], [-3.362, 2.898, 16.044], [-0.842, -0.012, 16.044], [-2.94, 0.716, 16.886], [-1.68, 4.349, 16.886], [-4.2, -2.917, 16.886], [-1.263, 2.169, 17.733], [-5.039, 1.445, 17.731], [-2.519, -1.464, 17.731], [-4.619, -0.737, 18.594], [-3.361, 2.897, 18.598], [-0.843, -0.011, 18.594], [-2.942, 0.716, 19.418], [-1.679, 4.349, 19.418], [-4.199, -2.915, 19.419]]}, "structure_relaxed_in_r2scan": {"lattice_angstrom": [[-1.259, 6.541, 0.0], [-5.035, -4.361, 0.0], [0.41, -2.245, 36.246]], "species": ["Ni", "Ni", "Ni", "Al", "Al", "Al", "Ni", "Ni", "Ni", "Al", "Al", "Al", "N", "N", "N", "N", "N", "N", "N", "C", "C", "C", "C", "C", "C", "C", "C", "C", "C", "C", "C", "C", "C", "C", "C", "C", "C", "C", "C", "C", "C", "C", "C", "C", "C", "C", "C", "C", "C", "C", "C", "C", "C", "C", "C", "C", "C", "C", "C", "C", "C", "C", "C", "C", "C", "C", "C", "C", "C", "C", "C", "C", "C", "C", "C", "C", "C", "C", "C", "C", "C", "C", "C", "C", "C", "C", "C", "C", "C", "C", "C", "C", "C", "C", "C", "C", "C", "C", "C", "C", "C", "C", "C", "C", "C", "C", "C", "C", "C", "C", "C", "C", "C", "C", "C", "C", "C", "C", "C", "C", "C", "C", "C", "C", "C", "C", "C", "C", "C", "C", "C", "N", "N", "N", "N", "N", "N", "N", "Al", "Al", "Al", "Ni", "Ni", "Ni", "Al", "Al", "Al", "Ni", "Ni", "Ni", "Al", "Al", "Al", "Ni", "Ni", "Ni", "Al", "Al", "Al", "Ni", "Ni", "Ni", "Al", "Al", "Al", "Ni", "Ni", "Ni", "Al", "Al", "Al"], "cartesian_positions_angstrom": [[-4.179, -2.854, -14.793], [-2.921, 0.78, -14.794], [-1.662, 4.414, -14.794], [-5.02, 1.507, -13.926], [-2.503, -1.4, -13.926], [-1.244, 2.234, -13.926], [-4.608, -0.67, -13.177], [-3.349, 2.963, -13.177], [-0.831, 0.056, -13.177], [-4.179, -2.852, -12.237], [-1.662, 4.413, -12.238], [-2.918, 0.78, -12.237], [-3.769, 0.727, -8.469], [-5.03, 2.903, -8.468], [-1.257, 5.085, -8.471], [-2.514, -1.45, -8.469], [-1.253, 0.727, -8.468], [-5.034, -1.455, -8.467], [-2.517, 2.909, -8.467], [-5.032, 1.448, -7.969], [-3.775, -0.728, -7.968], [-1.254, -0.726, -7.968], [-3.774, 3.638, -7.968], [-2.511, 1.455, -7.967], [-5.029, -2.909, -7.967], [-1.256, 3.632, -7.967], [-5.032, 1.453, -6.422], [-3.774, -0.727, -6.423], [-3.774, 3.633, -6.423], [-1.256, -0.727, -6.422], [-2.516, 1.454, -6.422], [-1.256, 3.633, -6.422], [-5.033, -2.909, -6.422], [-3.774, 2.181, -5.91], [-5.032, -0.0, -5.911], [-3.773, -2.181, -5.911], [-2.515, -0.001, -5.91], [-1.256, 6.539, -5.911], [-2.516, 4.36, -5.91], [-1.256, 2.179, -5.91], [-6.293, 2.18, -4.369], [-5.033, -0.001, -4.369], [-3.774, 2.18, -4.368], [-2.516, -0.001, -4.368], [-2.516, 4.36, -4.367], [-3.774, -2.18, -4.368], [-1.257, 2.18, -4.367], [-5.032, -1.454, -3.854], [-1.256, 5.087, -3.856], [-3.774, 0.726, -3.856], [-5.033, 2.907, -3.856], [-1.256, 0.725, -3.854], [-2.515, 2.907, -3.854], [-2.515, -1.455, -3.854], [-5.036, -1.454, -2.313], [-1.259, 5.088, -2.313], [-3.777, 0.727, -2.313], [-5.036, 2.907, -2.313], [-1.259, 0.727, -2.313], [-2.518, 2.907, -2.313], [-2.518, -1.454, -2.313], [-3.777, -0.727, -1.799], [-5.036, 1.454, -1.799], [-2.518, 1.454, -1.799], [-3.777, 3.634, -1.799], [-5.036, -2.907, -1.799], [-1.259, 3.634, -1.799], [-1.259, -0.727, -1.799], [-3.777, -0.727, -0.257], [-5.036, 1.454, -0.257], [-2.518, 1.454, -0.257], [-3.777, 3.634, -0.257], [-5.036, -2.907, -0.257], [-1.259, 3.634, -0.257], [-1.259, -0.727, -0.257], [-2.518, 0.0, 0.257], [-3.777, 2.18, 0.257], [-1.259, 2.18, 0.257], [-2.518, 4.361, 0.257], [-3.777, -2.18, 0.257], [-5.036, 0.0, 0.257], [-1.259, 6.541, 0.257], [-2.518, 0.0, 1.799], [-3.777, 2.18, 1.799], [-1.259, 2.18, 1.799], [-2.518, 4.361, 1.799], [-3.777, -2.18, 1.799], [-5.036, 0.0, 1.799], [-1.259, 6.541, 1.799], [-1.259, 0.727, 2.313], [-2.518, 2.907, 2.313], [-5.036, -1.454, 2.313], [-1.259, 5.088, 2.313], [-2.518, -1.454, 2.313], [-3.777, 0.727, 2.313], [-5.036, 2.907, 2.313], [-1.259, 0.726, 3.857], [-2.519, 2.908, 3.856], [-5.037, -1.453, 3.857], [-1.26, 5.087, 3.853], [-2.518, -1.453, 3.854], [-3.777, 0.728, 3.854], [-5.036, 2.909, 3.854], [-5.036, 1.454, 4.366], [-3.776, -0.726, 4.366], [-5.035, -2.907, 4.368], [-1.259, -0.728, 4.367], [-3.778, 3.634, 4.367], [-1.26, 3.634, 4.368], [-2.518, 1.453, 4.368], [-5.036, 1.454, 5.91], [-3.776, -0.726, 5.909], [-5.036, -2.905, 5.91], [-1.261, -0.728, 5.91], [-3.778, 3.636, 5.91], [-1.261, 3.635, 5.91], [-2.516, 1.453, 5.91], [-5.036, -0.0, 6.42], [-3.774, 2.18, 6.42], [-5.036, -4.359, 6.42], [-2.518, 0.001, 6.421], [-2.518, 4.36, 6.422], [-3.777, -2.18, 6.421], [-1.259, 2.181, 6.42], [-5.036, 0.002, 7.966], [-6.296, 2.18, 7.965], [-3.776, 2.18, 7.966], [-2.52, 4.363, 7.967], [-2.517, 0.0, 7.967], [-3.775, -2.183, 7.967], [-1.258, 2.184, 7.972], [-3.776, 0.727, 8.464], [-5.036, 2.903, 8.463], [-1.259, 5.087, 8.463], [-2.519, -1.453, 8.469], [-5.03, -1.45, 8.472], [-1.258, 0.727, 8.472], [-2.521, 2.91, 8.469], [-0.856, -0.003, 11.983], [-4.634, -0.731, 11.983], [-3.373, 2.903, 11.983], [-1.686, 4.354, 12.915], [-2.945, 0.72, 12.914], [-4.203, -2.915, 12.914], [-5.05, 1.449, 13.667], [-2.532, -1.458, 13.665], [-1.273, 2.176, 13.665], [-4.632, -0.732, 14.535], [-0.856, -0.004, 14.535], [-3.372, 2.904, 14.535], [-2.951, 0.722, 15.426], [-1.691, 4.356, 15.426], [-4.209, -2.913, 15.426], [-1.282, 2.179, 16.292], [-5.058, 1.452, 16.295], [-2.541, -1.455, 16.293], [-4.627, -0.733, 17.128], [-3.368, 2.902, 17.128], [-0.851, -0.005, 17.128], [-2.942, 0.719, 17.994], [-1.683, 4.353, 17.995], [-4.201, -2.915, 17.994], [-1.257, 2.17, 18.859], [-5.033, 1.444, 18.86], [-2.516, -1.464, 18.859], [-4.602, -0.742, 19.696], [-3.343, 2.893, 19.696], [-0.825, -0.014, 19.695], [-2.933, 0.716, 20.561], [-1.674, 4.35, 20.561], [-4.192, -2.918, 20.561]]}}, {"contact_face": "(111)", "contact_strains_percent": [-5.0, -5.0], "area_angstrom2": 38.4, "formula": "C112Al24N14Ni21", "electron_barrier_eV": 0.92, "hole_barrier_eV": 4.37, "interface_energy_J_per_m2": 4.81, "k_mesh": [6, 6, 1], "largest_force_eV_per_angstrom": 0.159, "relaxation_settled": false, "thickest_mixed_layer_angstrom": 0.0, "contact_atoms": 45, "contact_atoms_over_3.6_angstrom_from_the_semiconductors": 45, "structure_from_the_learned_potential": {"lattice_angstrom": [[-1.259, 6.541, 0.0], [-5.035, -4.361, 0.0], [-0.429, -0.733, 33.768]], "species": ["Ni", "Ni", "Ni", "Al", "Al", "Al", "Ni", "Ni", "Ni", "Al", "Al", "Al", "N", "N", "N", "N", "N", "N", "N", "C", "C", "C", "C", "C", "C", "C", "C", "C", "C", "C", "C", "C", "C", "C", "C", "C", "C", "C", "C", "C", "C", "C", "C", "C", "C", "C", "C", "C", "C", "C", "C", "C", "C", "C", "C", "C", "C", "C", "C", "C", "C", "C", "C", "C", "C", "C", "C", "C", "C", "C", "C", "C", "C", "C", "C", "C", "C", "C", "C", "C", "C", "C", "C", "C", "C", "C", "C", "C", "C", "C", "C", "C", "C", "C", "C", "C", "C", "C", "C", "C", "C", "C", "C", "C", "C", "C", "C", "C", "C", "C", "C", "C", "C", "C", "C", "C", "C", "C", "C", "C", "C", "C", "C", "C", "C", "C", "C", "C", "C", "C", "C", "N", "N", "N", "N", "N", "N", "N", "Al", "Al", "Al", "Ni", "Ni", "Ni", "Al", "Al", "Al", "Ni", "Ni", "Ni", "Al", "Al", "Al", "Ni", "Ni", "Ni", "Al", "Al", "Al", "Ni", "Ni", "Ni", "Al", "Al", "Al", "Ni", "Ni", "Ni", "Al", "Al", "Al"], "cartesian_positions_angstrom": [[-2.106, 5.091, -13.499], [-4.607, -2.192, -13.499], [-3.344, 1.464, -13.499], [-5.031, 0.001, -12.598], [-3.772, 3.636, -12.502], [-1.254, 0.728, -12.505], [-1.69, 2.902, -11.907], [-5.45, 2.2, -11.907], [-2.919, -0.734, -11.906], [-1.971, 5.064, -10.877], [-4.652, -2.062, -10.877], [-3.437, 1.362, -10.878], [-1.292, 5.089, -8.508], [-3.764, 0.757, -8.505], [-5.017, -1.474, -8.501], [-1.261, 0.726, -8.454], [-5.03, 2.917, -8.453], [-2.513, -1.448, -8.446], [-2.515, 2.909, -8.456], [-1.267, 3.632, -7.969], [-5.044, 1.476, -7.962], [-3.763, -0.726, -7.963], [-1.275, -0.714, -7.93], [-3.772, 3.638, -7.929], [-2.502, 1.47, -7.926], [-5.031, -2.925, -7.934], [-5.036, 1.455, -6.425], [-1.254, 3.634, -6.428], [-3.78, -0.721, -6.43], [-1.256, -0.728, -6.416], [-2.521, 1.457, -6.409], [-5.034, -2.901, -6.415], [-3.777, 3.636, -6.411], [-5.035, 0.003, -5.915], [-2.52, 0.002, -5.907], [-3.774, -2.173, -5.909], [-3.779, 2.183, -5.902], [-1.258, 2.182, -5.908], [-2.516, 4.36, -5.908], [0.0, 0.0, -5.908], [-5.038, 0.004, -4.365], [-1.259, 2.183, -4.37], [-3.779, -2.174, -4.369], [-2.521, -0.001, -4.366], [-2.516, 4.362, -4.366], [-6.297, 2.18, -4.369], [-3.779, 2.181, -4.364], [-5.036, -1.449, -3.856], [-1.259, 5.091, -3.855], [-3.779, 0.729, -3.856], [-5.039, 2.909, -3.857], [-1.26, 0.727, -3.856], [-2.518, 2.908, -3.855], [-2.519, -1.453, -3.852], [-5.036, -1.454, -2.313], [-1.259, 5.088, -2.313], [-3.777, 0.727, -2.313], [-5.036, 2.907, -2.313], [-1.259, 0.727, -2.313], [-2.518, 2.907, -2.313], [-2.518, -1.454, -2.313], [-3.777, -0.727, -1.799], [-5.036, 1.454, -1.799], [-2.518, 1.454, -1.799], [-3.777, 3.634, -1.799], [-5.036, -2.907, -1.799], [-1.259, 3.634, -1.799], [-1.259, -0.727, -1.799], [-3.777, -0.727, -0.257], [-5.036, 1.454, -0.257], [-2.518, 1.454, -0.257], [-3.777, 3.634, -0.257], [-5.036, -2.907, -0.257], [-1.259, 3.634, -0.257], [-1.259, -0.727, -0.257], [-2.518, 0.0, 0.257], [-3.777, 2.18, 0.257], [-1.259, 2.18, 0.257], [-2.518, 4.361, 0.257], [-3.777, -2.18, 0.257], [-5.036, 0.0, 0.257], [-1.259, 6.541, 0.257], [-2.518, 0.0, 1.799], [-3.777, 2.18, 1.799], [-1.259, 2.18, 1.799], [-2.518, 4.361, 1.799], [-3.777, -2.18, 1.799], [-5.036, 0.0, 1.799], [-1.259, 6.541, 1.799], [-1.259, 0.727, 2.313], [-2.518, 2.907, 2.313], [-5.036, -1.454, 2.313], [-1.259, 5.088, 2.313], [-2.518, -1.454, 2.313], [-3.777, 0.727, 2.313], [-5.036, 2.907, 2.313], [-1.261, 0.733, 3.855], [-2.522, 2.913, 3.858], [-5.038, -1.449, 3.854], [-1.261, 5.093, 3.854], [-2.521, -1.45, 3.854], [-3.78, 0.735, 3.853], [-5.041, 2.915, 3.857], [-3.778, -0.721, 4.363], [-2.52, 1.459, 4.366], [-1.26, -0.722, 4.366], [-5.039, -2.9, 4.37], [-3.783, 3.64, 4.369], [-1.26, 3.637, 4.367], [-5.04, 1.459, 4.367], [-1.264, 3.638, 5.912], [-3.782, -0.718, 5.906], [-2.522, 1.462, 5.908], [-1.262, -0.72, 5.909], [-3.782, 3.642, 5.911], [-5.042, -2.899, 5.917], [-5.042, 1.464, 5.91], [-2.523, 4.368, 6.414], [-2.519, 0.009, 6.421], [-5.04, 0.006, 6.416], [-3.784, 2.188, 6.416], [-1.262, 2.182, 6.433], [-3.786, -2.173, 6.426], [-0.004, 0.012, 6.432], [-5.034, 0.024, 7.934], [-2.516, 4.373, 7.931], [-2.536, -0.001, 7.937], [-3.771, 2.185, 7.934], [-1.281, 2.199, 7.974], [-3.771, -2.158, 7.965], [-1.265, 6.536, 7.971], [-2.537, 2.923, 8.462], [-1.256, 5.093, 8.454], [-3.779, 0.739, 8.464], [-2.516, -1.443, 8.458], [-5.022, 2.922, 8.507], [-5.055, -1.421, 8.519], [-1.278, 0.711, 8.513], [-4.32, 2.928, 10.878], [-1.606, 0.084, 10.88], [-5.425, -0.842, 10.882], [-3.347, -1.45, 11.906], [-2.116, 2.186, 11.907], [-5.88, 1.434, 11.908], [-3.781, 0.724, 12.505], [-2.523, 4.357, 12.503], [-5.04, -2.911, 12.598], [-1.691, -0.012, 13.502], [-5.463, -0.719, 13.502], [-4.188, 2.901, 13.502], [-3.364, -1.459, 14.353], [-5.879, 1.452, 14.353], [-2.1, 2.175, 14.353], [-2.523, 4.357, 15.178], [-3.781, 0.723, 15.176], [-5.04, -2.912, 15.182], [-5.46, -0.73, 16.04], [-1.685, -0.006, 16.043], [-4.199, 2.902, 16.042], [-3.363, -1.458, 16.885], [-5.879, 1.449, 16.885], [-2.101, 2.176, 16.885], [-2.525, 4.356, 17.729], [-3.78, 0.723, 17.729], [-5.04, -2.914, 17.732], [-5.46, -0.731, 18.592], [-1.684, -0.005, 18.596], [-4.201, 2.902, 18.594], [-3.365, -1.457, 19.417], [-5.88, 1.446, 19.416], [-2.101, 2.176, 19.417]]}, "structure_relaxed_in_r2scan": {"lattice_angstrom": [[-1.259, 6.541, 0.0], [-5.035, -4.361, 0.0], [-0.458, -0.787, 36.349]], "species": ["Ni", "Ni", "Ni", "Al", "Al", "Al", "Ni", "Ni", "Ni", "Al", "Al", "Al", "N", "N", "N", "N", "N", "N", "N", "C", "C", "C", "C", "C", "C", "C", "C", "C", "C", "C", "C", "C", "C", "C", "C", "C", "C", "C", "C", "C", "C", "C", "C", "C", "C", "C", "C", "C", "C", "C", "C", "C", "C", "C", "C", "C", "C", "C", "C", "C", "C", "C", "C", "C", "C", "C", "C", "C", "C", "C", "C", "C", "C", "C", "C", "C", "C", "C", "C", "C", "C", "C", "C", "C", "C", "C", "C", "C", "C", "C", "C", "C", "C", "C", "C", "C", "C", "C", "C", "C", "C", "C", "C", "C", "C", "C", "C", "C", "C", "C", "C", "C", "C", "C", "C", "C", "C", "C", "C", "C", "C", "C", "C", "C", "C", "C", "C", "C", "C", "C", "C", "N", "N", "N", "N", "N", "N", "N", "Al", "Al", "Al", "Ni", "Ni", "Ni", "Al", "Al", "Al", "Ni", "Ni", "Ni", "Al", "Al", "Al", "Ni", "Ni", "Ni", "Al", "Al", "Al", "Ni", "Ni", "Ni", "Al", "Al", "Al", "Ni", "Ni", "Ni", "Al", "Al", "Al"], "cartesian_positions_angstrom": [[-2.077, 5.155, -14.85], [-4.595, -2.113, -14.849], [-3.336, 1.522, -14.85], [-5.012, 0.067, -13.981], [-3.754, 3.701, -13.981], [-1.236, 0.793, -13.982], [-1.648, 2.971, -13.233], [-5.426, 2.245, -13.232], [-2.908, -0.662, -13.232], [-2.081, 5.156, -12.299], [-4.594, -2.115, -12.296], [-3.334, 1.525, -12.298], [-1.26, 5.087, -8.467], [-3.779, 0.725, -8.467], [-5.036, -1.455, -8.471], [-1.257, 0.726, -8.465], [-5.036, 2.907, -8.467], [-2.518, -1.456, -8.467], [-2.52, 2.903, -8.463], [-1.259, 3.632, -7.968], [-5.037, 1.454, -7.967], [-3.777, -0.729, -7.967], [-1.261, -0.728, -7.968], [-3.778, 3.632, -7.966], [-2.518, 1.449, -7.967], [-5.034, -2.907, -7.967], [-5.036, 1.454, -6.422], [-1.261, 3.634, -6.423], [-3.779, -0.728, -6.422], [-1.26, -0.725, -6.424], [-2.518, 1.453, -6.423], [-5.036, -2.908, -6.423], [-3.776, 3.633, -6.422], [-5.037, -0.0, -5.91], [-2.519, -0.0, -5.912], [-3.776, -2.181, -5.911], [-3.777, 2.18, -5.91], [-1.259, 2.18, -5.911], [-2.518, 4.363, -5.911], [-0.0, -0.0, -5.909], [-5.037, 0.0, -4.367], [-1.261, 2.181, -4.368], [-3.778, -2.178, -4.367], [-2.518, 0.001, -4.369], [-2.518, 4.361, -4.368], [-6.295, 2.181, -4.366], [-3.778, 2.18, -4.367], [-5.037, -1.453, -3.854], [-1.26, 5.088, -3.854], [-3.777, 0.726, -3.854], [-5.035, 2.909, -3.855], [-1.259, 0.727, -3.854], [-2.519, 2.907, -3.854], [-2.517, -1.452, -3.855], [-5.036, -1.454, -2.313], [-1.259, 5.088, -2.313], [-3.777, 0.727, -2.313], [-5.036, 2.907, -2.313], [-1.259, 0.727, -2.313], [-2.518, 2.907, -2.313], [-2.518, -1.454, -2.313], [-3.777, -0.727, -1.799], [-5.036, 1.454, -1.799], [-2.518, 1.454, -1.799], [-3.777, 3.634, -1.799], [-5.036, -2.907, -1.799], [-1.259, 3.634, -1.799], [-1.259, -0.727, -1.799], [-3.777, -0.727, -0.257], [-5.036, 1.454, -0.257], [-2.518, 1.454, -0.257], [-3.777, 3.634, -0.257], [-5.036, -2.907, -0.257], [-1.259, 3.634, -0.257], [-1.259, -0.727, -0.257], [-2.518, 0.0, 0.257], [-3.777, 2.18, 0.257], [-1.259, 2.18, 0.257], [-2.518, 4.361, 0.257], [-3.777, -2.18, 0.257], [-5.036, 0.0, 0.257], [-1.259, 6.541, 0.257], [-2.518, 0.0, 1.799], [-3.777, 2.18, 1.799], [-1.259, 2.18, 1.799], [-2.518, 4.361, 1.799], [-3.777, -2.18, 1.799], [-5.036, 0.0, 1.799], [-1.259, 6.541, 1.799], [-1.259, 0.727, 2.313], [-2.518, 2.907, 2.313], [-5.036, -1.454, 2.313], [-1.259, 5.088, 2.313], [-2.518, -1.454, 2.313], [-3.777, 0.727, 2.313], [-5.036, 2.907, 2.313], [-1.254, 0.724, 3.854], [-2.515, 2.903, 3.855], [-5.034, -1.456, 3.854], [-1.254, 5.086, 3.855], [-2.515, -1.456, 3.855], [-3.772, 0.724, 3.855], [-5.032, 2.905, 3.854], [-3.774, -0.73, 4.365], [-2.512, 1.45, 4.366], [-1.255, -0.729, 4.365], [-5.031, -2.909, 4.367], [-3.773, 3.632, 4.366], [-1.257, 3.632, 4.365], [-5.031, 1.453, 4.366], [-1.252, 3.631, 5.908], [-3.771, -0.732, 5.908], [-2.511, 1.447, 5.909], [-1.253, -0.732, 5.908], [-3.77, 3.627, 5.909], [-5.029, -2.913, 5.911], [-5.028, 1.449, 5.908], [-2.512, 4.355, 6.42], [-2.512, -0.006, 6.421], [-5.028, -0.004, 6.421], [-3.769, 2.174, 6.422], [-1.252, 2.177, 6.421], [-3.769, -2.186, 6.423], [0.006, -0.007, 6.421], [-5.031, -0.006, 7.965], [-2.512, 4.353, 7.963], [-2.511, -0.007, 7.964], [-3.77, 2.175, 7.966], [-1.252, 2.174, 7.968], [-3.771, -2.188, 7.969], [-1.254, 6.534, 7.968], [-2.512, 2.902, 8.464], [-1.255, 5.079, 8.463], [-3.77, 0.72, 8.464], [-2.51, -1.46, 8.464], [-5.029, 2.899, 8.471], [-5.029, -1.458, 8.473], [-1.254, 0.72, 8.47], [-4.19, 2.903, 12.037], [-1.674, 0.0, 12.038], [-5.445, -0.728, 12.035], [-3.358, -1.452, 12.965], [-2.1, 2.184, 12.964], [-5.878, 1.455, 12.965], [-3.772, 0.727, 13.717], [-2.513, 4.36, 13.716], [-5.031, -2.908, 13.714], [-1.672, -0.001, 14.587], [-5.449, -0.728, 14.586], [-4.191, 2.907, 14.587], [-3.354, -1.453, 15.476], [-5.872, 1.453, 15.476], [-2.095, 2.181, 15.475], [-2.505, 4.357, 16.342], [-3.763, 0.724, 16.342], [-5.022, -2.91, 16.34], [-5.454, -0.726, 17.177], [-1.677, 0.001, 17.177], [-4.195, 2.908, 17.178], [-3.363, -1.45, 18.043], [-5.88, 1.457, 18.043], [-2.103, 2.183, 18.041], [-2.53, 4.366, 18.907], [-3.789, 0.733, 18.907], [-5.048, -2.902, 18.907], [-5.479, -0.717, 19.743], [-1.702, 0.009, 19.743], [-4.22, 2.917, 19.745], [-3.371, -1.447, 20.609], [-5.889, 1.46, 20.608], [-2.112, 2.186, 20.608]]}}], "notes_on_the_results": {"notes": ["the relaxation of cells 1 and 2 stopped before it had settled, so those values aren't a fully relaxed interface's", "the search could add or remove atoms at the chemical potentials given, as if from a reservoir, and the interface energy includes what that gained; had the two crystals been their only source, with pure elements left over, the same cells would give 5.24 J/m², or less if those elements reacted in turn"]}, "run_times": ["structure search with the learned potential PET-MAD, 3 runs (171 to 222 atoms): 1,197 to 1,821 s each on 16 vCPUs (AMD EPYC).", "r²SCAN relaxation in our DFT code, 2 runs (171 atoms): 440 to 659 s each on 16 vCPUs (AMD EPYC, Intel Xeon).", "r²SCAN single point in our DFT code, 2 runs (171 atoms): 738 to 962 s each on 16 vCPUs (AMD EPYC)."]}